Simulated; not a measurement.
{"formula": "RbNa2Tl3I6", "space_group": "C2/m", "property": "relaxed structure and formation energy", "method": {"name": "r²SCAN+rVV10", "program": "our DFT code"}, "notes": ["A learned potential took the relaxation's first steps, and DFT finished it. No distortion of lower symmetry was looked for, except any that an order of spins or orbitals brings, so the crystal may be unstable against one.", "The values with spin–orbit coupling rest on a further run, with no atom moved. All the others leave it out. In our tests on six compounds, our DFT code and VASP differed by 0.01 eV per atom on average in the coupling's effect on the formation energy.", "The hull is built from a list of measured and predicted phases of these elements, in the same method. Most of those were relaxed by a learned potential and then loosely by DFT, which in a few left the potential's cell as it was.", "Without spin–orbit coupling, which lowers free atoms of Tl, Pb, Bi and Po, the cohesive energy is too high.", "A label such as Tl1 counts that element's sites, in the structure's order.", "The formation energy is relative to bcc Rb, bcc Na, hcp Tl and solid I₂.", "Our list of phases has no other structure of this formula, so none was compared.", "Without spin–orbit coupling, the gap in r²SCAN+rVV10 of a halide of Tl or Pb is typically about 10% too narrow.", "With spin–orbit coupling a gap in r²SCAN+rVV10 is usually too narrow, so it needn't be nearer the real one than the gap without."], "structure": {"cell": {"a": 21.048, "b": 4.812, "c": 9.777, "beta": 103.47}, "sites": [["Rb", "2a", 0, 0, 0], ["Na", "4i", 0.3277, 0, 0.6604], ["Tl", "2c", 0, 0, 0.5], ["Tl", "4i", 0.3383, 0, 0.171], ["I", "4i", 0.1721, 0, 0.5732], ["I", "4i", 0.1744, 0, 0.1058], ["I", "4i", 0.484, 0, 0.7347]], "relaxed_in": "r²SCAN+rVV10", "before_relaxation": {"source": "a calculated one from the Alexandria database", "space_group": "C2/m", "cell": {"a": 21.468, "b": 4.925, "c": 9.964, "beta": 103.38}, "sites": [["Rb", "2a", 0, 0, 0], ["Na", "4i", 0.3284, 0, 0.6609], ["Tl", "2c", 0, 0, 0.5], ["Tl", "4i", 0.3355, 0, 0.1719], ["I", "4i", 0.1726, 0, 0.5735], ["I", "4i", 0.1737, 0, 0.1054], ["I", "4i", 0.485, 0, 0.7347]]}}, "values": {"formation_energy_eV_per_atom": -1.107, "energy_above_hull_meV_per_atom": 30, "cohesive_energy_eV_per_atom": 2.68, "band_gap_eV": 3.17, "gap_is_direct": true, "least_direct_gap_eV": 3.17, "density_g_per_cm3": 5.19, "volume_Å3_per_atom": 40.12, "magnetic_order": "none", "formation_energy_with_spin_orbit_eV_per_atom": -1.058, "band_gap_with_spin_orbit_eV": 2.79, "least_direct_gap_with_spin_orbit_eV": 2.79, "dimensions_of_bonding": 3, "is_polar": false, "nearest_neighbours_Å": {"Na–I": 3.19, "Tl–I": 3.36, "Rb–I": 3.5}, "neighbours": {"Rb": "6 I (4 at 3.50 and 2 at 3.57 Å) [RbI₆ octahedron, angles 83 to 97°]", "Na": "6 I at 3.19 to 3.33 Å [NaI₆ octahedron]", "Tl1": "6 I (4 at 3.40 and 2 at 3.53 Å) [TlI₆ octahedron, angles 83 to 97°]", "Tl2": "6 I at 3.36 to 3.64 Å [TlI₆ octahedron, angles 84 to 95°]", "I1": "3 Na (1 at 3.19 and 2 at 3.32 Å) and 3 Tl (2 at 3.51 and 1 at 3.53 Å)", "I2": "2 Na at 3.33 Å, 3 Tl (1 at 3.36 and 2 at 3.58 Å) and 1 Rb at 3.57 Å", "I3": "1 Na at 3.20 Å, 3 Tl (2 at 3.40 and 1 at 3.64 Å) and 2 Rb at 3.50 Å"}, "lowest_mixture_of_other_formulas": [{"formula": "TlI", "space_group": "Cmcm", "share_of_atoms": 0.5, "formation_energy_eV_per_atom": -0.724, "structure_is_from": "the Materials Project"}, {"formula": "NaI", "space_group": "Fm-3m", "share_of_atoms": 0.333, "formation_energy_eV_per_atom": -1.472, "structure_is_from": "the Materials Project"}, {"formula": "RbI", "space_group": "Fm-3m", "share_of_atoms": 0.167, "formation_energy_eV_per_atom": -1.71, "structure_is_from": "the Materials Project"}], "energy_above_that_mixture_meV_per_atom": 30}, "notes_on_the_results": {"notes": ["Through its 6 I, Na shares edges with 4 Na and 6 Tl, and corners with 6 Tl. Through its 6 I, Tl1 shares edges with 4 Na and 6 Tl, and corners with 2 Na. Through its 6 I, Tl2 shares edges with 4 Na and 6 Tl, and corners with 5 Na. That count leaves out Rb.", "No moments survive from a start with parallel spins.", "The band gap is direct, at the zone-boundary point k = (1, 0, −0.5). Here k is in the reciprocal axes of the conventional cell."], "on_the_method": {"known_error": "On compounds with a large volume per atom in our tests, it missed measured formation enthalpies by 0.06 eV per atom and volumes by 1.7% on average. Its competing phases and elements may have used any of our builds. Put on one zero, their energies agreed within 0.13 meV per atom in nine of ten, but about one magnetic run in fifty ended in another state."}}, "run_times": {"relaxation_and_ground_state": ["The learned potential PET-MAD, first guess at the structure, which DFT may not use (12 atoms): 9 s on 4 vCPUs (AMD EPYC).", "Our DFT code, r²SCAN+rVV10 single point, 2 runs (12 atoms): 23 s (15 k-points) and 40 s (24 k-points, spin-polarised) on 4 vCPUs (Intel Xeon).", "Our DFT code, r²SCAN+rVV10 relaxation, 2 runs (12 atoms): 14 s (96 k-points, 2 steps) and 19 s (24 k-points, 7 steps) on 16 vCPUs (Intel Xeon).", "Our DFT code, r²SCAN+rVV10 single point with band energies, 2 runs (12 atoms, 24 k-points): 11 s (bands at 41 k-points) and 30 s (bands at 76 k-points) on 16 vCPUs (Intel Xeon).", "Our DFT code, r²SCAN+rVV10+SOC single point with band energies, 2 runs (12 atoms, 15 k-points): 18 s (bands at 11 k-points) and 25 s (with a search for the band edges over many further k-points) on 16 vCPUs (Intel Xeon).", "Together these used 36 vCPU-minutes."]}}